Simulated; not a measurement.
{"formula": "Cr3Al9Si", "space_group": "P6_3/mmc", "property": "magnetic ground state among collinear orders", "method": {"name": "r²SCAN", "program": "dft", "known_error": "On metals of V to Ni other than oxides and halides in our tests, it told rightly whether a magnet has a net moment or is an antiferromagnet in 82 of 96, made strong magnets' net moments 14% too large on average, and gave moments to 13 of 22 that have no magnetic order. Its competing phases and elements may have used any of our builds. Put on one zero, their energies agreed within 0.13 meV per atom in nine of ten, but about one magnetic run in fifty ended in another state."}, "notes": ["The moments are spins alone, and a site's is that within a sphere whose radius is about 0.4 of its atom's shortest bond.", "A label such as Al1 counts that element's sites, in the structure's order.", "Moments that are too large can reverse the polarisation's sign, as they do in iron.", "r²SCAN puts the magnetic metals Cr, Fe and Co too low in energy beside many of their compounds, so one that has been made can seem unstable, most of all where that element is among its competing phases.", "In our tests r²SCAN made most magnetic metals' net moments too large, a few by over half. A weak moment can be several times too large, and even a large one may not be real."], "caution": "Some of these results are doubtful; see the notes after them.", "structure": {"cell": {"a": 7.517, "c": 7.788}, "sites": [["Cr", "6h", 0.1165, 0.233, 0.25], ["Al", "6h", 0.4569, 0.9138, 0.25], ["Al", "12k", 0.2017, 0.4034, 0.5628], ["Si", "2a", 0, 0, 0]], "relaxed_in": "r²SCAN", "starting_structure": "a calculated one from the Materials Project"}, "values": {"magnetic_order": "ferrimagnetic", "kind_of_order_is_decided_in_this_method": false, "net_moment_μB_per_formula_unit": 1.09, "magnetisation_T": 0.067, "site_moments_μB": {"Cr": [1.39, -1.59], "Al1": [0.01, -0.05]}, "spin_polarisation_at_fermi_level_percent": -15, "list_of_orders": [{"order": "spins opposed in none of the Cr–Cr pairs at 2.57 Å, all at 4.17 Å, 2/3 at 4.88 Å and all at 4.90 Å (0.9 to 1.2 μB on Cr)", "energy_meV_per_magnetic_atom": -26}, {"order": "spins opposed in 2/3 of the Cr–Cr pairs at 2.57 Å, 1/3 at 4.17 Å, 2/3 at 4.88 Å and all at 4.90 Å (0.5 to 1.1 μB on Cr)", "energy_meV_per_magnetic_atom": -22}, {"order": "the ground state's order (spins opposed in 2/3 of the Cr–Cr pairs at 2.57 Å, 2/3 at 4.17 Å, 2/3 at 4.88 Å and none at 4.90 Å)", "energy_meV_per_magnetic_atom": -18.1}, {"order": "spins opposed in 2/3 of the Cr–Cr pairs at 2.57 Å, 2/3 at 4.17 Å, 2/3 at 4.88 Å and 1/3 at 4.90 Å (0.6 to 1.1 μB on Cr)", "energy_meV_per_magnetic_atom": -11.7}, {"order": "parallel spins (0.4 μB on Cr)", "energy_meV_per_magnetic_atom": 0}]}, "ground_state": {"method": "r²SCAN", "program": "dft", "energy_above_hull_meV_per_atom": 45}, "notes_on_the_results": {"notes": ["By their coarse meshes of k-points, the list's energies can be several meV off.", "The polarisation is averaged over about 0.1 eV, and is negative since it favours the minority spin.", "The magnetic order is undecided, since the lowest states are too close to rank with confidence. One of them has opposed spins and no net moment, and the values are for another. Spins are opposed in 2/3 of the Cr–Cr pairs at 2.63 Å.", "This is the lowest state found from 21 collinear starts. The list's distances and energies, per Cr, are from rougher runs with fewer k-points, on the structure relaxed from parallel spins. With the two compared states relaxed and with the full k-points, this state lies 32 meV per Cr below parallel spins. The order that is lowest in the list ends 1.7 meV per Cr above this one. The list leaves out further states, from −11.5 up.", "In its magnetic order, a distortion strains the crystal by up to 0.4% and shifts atoms by up to 0.02 Å, which is averaged out in the structure that is given."]}}